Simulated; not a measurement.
{"conductor": "HfN (rock salt)", "boundary": "Σ83 (735)[11-2] symmetric tilt boundary", "disorientation_deg": 42.7, "series": ["The resistance of grain boundaries in HfN (rock salt): symmetric tilt about [11-2]", "The resistance of the Σ83 (735)[11-2] symmetric tilt boundary in cubic conductors"], "method": "Landauer transmission at zero bias between two semi-infinite perfect crystals, from plane-wave PAW DFT in our DFT code, in r²SCAN, PBEsol and LAK (the meta-GGA of Lebeda, Aschebrock and Kümmel), all on one structure. The junction's potential comes from a slab of 192 atoms, with about 15 Å or more of each crystal, k-points that span 57 Å or more, Fermi–Dirac occupations at 300 K and no search for lower electronic states. Each crystal's potential comes from a bulk run of its own. The plane waves fade out smoothly around 510 eV in r²SCAN, 480 eV in PBEsol and 570 eV in LAK. The conductance per area, G, is averaged over the electrons' energies at 300 K, with the atoms at rest, and is summed over 333 inequivalent k-points in r²SCAN, which the program refined. With G₁ and G₂ the perfect crystals' ballistic conductances, the specific resistance is 1/G − (1/G₁ + 1/G₂)/2, a formula that takes the arriving electrons' directions to be randomised. 1 fΩ m² is 10⁻¹⁵ Ω m². In r²SCAN, PBEsol and LAK we left out the program's second self-consistent run, at 300 K and on refined k-points.", "structure_found_by": "The clean boundary is flat, ordered and at 0 K. 1,143 trials on interatomic potentials, ranked by the learned potential PET-MAD, proposed its forms, at the crystal's own composition. r²SCAN relaxed the best in a periodic bicrystal, whose boundaries are about 13 Å apart, and this is the lowest that ended soundly, or the simplest that ties with it. It was then set between two perfect crystals at r²SCAN's lattice, which were held at the offset of that bicrystal's grains, and r²SCAN relaxed the 19 Å between them again, in a slab with about 7 Å or more of each.", "tests": "On 15 ordered grain boundaries in 11 conductors, 25 Å of each crystal in the slab changed the resistance by at most 0.5%. Relaxing a region about 10 Å thicker around each of those boundaries changed its resistance by at most 2%. As a second code, SIESTA with TBtrans repeated 200 of our smaller ordered boundaries in PBEsol, on the same structures and by the same formula. Of those, 95 had a guest, and 183 were drawn at random. It gave no result on 2 more. Our DFT code's whole resistance differed from SIESTA's by a median 1.3%, and by at most 20%.", "lab_check": "We found no usable measurement of the resistance of a boundary or fault in such a compound. On elemental metals' clean boundaries this method missed its lab check, as in earlier studies, since real polycrystals resisted up to several times as much.", "doubts": ["Some of these results are doubtful; see the notes after them."], "results": {"r²SCAN": {"specific_resistance_fOhm_m2": 2.25, "conductance_per_fOhm_m2": 0.3214, "perfect_crystal's_ballistic_conductance_per_fOhm_m2": 1.17, "percent_of_channels_reflected": 72.5, "program's_estimate_of_the_k_sum's_error_in_the_conductance_percent": 0.6}, "PBEsol": {"specific_resistance_fOhm_m2": 2.08, "conductance_per_fOhm_m2": 0.3415, "perfect_crystal's_ballistic_conductance_per_fOhm_m2": 1.17, "percent_of_channels_reflected": 70.9, "program's_estimate_of_the_k_sum's_error_in_the_conductance_percent": 0.6}, "LAK": {"specific_resistance_fOhm_m2": 2.34, "conductance_per_fOhm_m2": 0.3124, "perfect_crystal's_ballistic_conductance_per_fOhm_m2": 1.16, "percent_of_channels_reflected": 73.0, "program's_estimate_of_the_k_sum's_error_in_the_conductance_percent": 0.5}, "PBEsol+SOC": {"no_result": "It ran out of memory."}}, "range_across_methods_as_percent_of_their_mean": 11.8, "resistivity_that_one_such_boundary_across_a_line_every_10_nm_would_add_uOhm_cm": {"r²SCAN": 22.5, "PBEsol": 20.8, "LAK": 23.4}, "copper_calculated_likewise": {"boundary": "Σ5 (210)[001] symmetric tilt boundary", "specific_resistance_fOhm_m2": {"r²SCAN": 0.142, "PBEsol": 0.14, "LAK": 0.146}, "this_boundary's_over_that": {"r²SCAN": 16, "PBEsol": 15, "LAK": 16}}, "the_boundary": {"about": "In r²SCAN, for the clean boundary in the periodic bicrystal. A bond joins unlike atoms within 2.83 Å. An atom is disturbed if its neighbours lie, as a root mean square, over a tenth of the shortest bond from their places in either grain.", "lattice_constants_A": [4.525, 4.525, 4.525], "energy_J_m2": 1.989, "excess_volume_A3_per_A2": 0.83, "repeat's_area_A2": 46.6, "the_boundary's_plane_is": "no mirror or glide plane", "disturbed_atoms_per_nm2": 55.7, "net_bonds_missing_per_nm2": 19.3, "shortest_distances_A": {"bicrystal": {"Hf–Hf": 2.96, "Hf–N": 2.06, "N–N": 2.68}, "bulk": {"Hf–Hf": 3.2, "Hf–N": 2.26, "N–N": 3.2}}}, "its_electrons": {"method": "r²SCAN", "percent_reflected_at_0.15_eV_below_the_Fermi_level_at_it_and_0.15_eV_above": [73, 73, 71], "least_and_most_Bader_charge_e": {"between_the_crystals": {"N": [-2.05, -1.8], "Hf": [1.26, 2.22]}, "in_the_lower_crystal": {"N": -2.02, "Hf": 2.02}}}, "structure": {"repeat_in_the_plane_A": [[5.5424, 0.0, 0.0], [-0.9237, 8.4156, 0.0]], "lower_crystal": {"fills_the_heights_below_A": 3.329, "vectors_A": [[5.5424, 0.0, 0.0], [-0.9237, 8.4156, 0.0], [2.7712, -1.5209, 0.4967]], "atoms_A": [["Hf", 4.1, -0.533, 2.708], ["N", 4.1, 0.684, 6.434]]}, "atoms_between_A": [["N", 5.026, 1.388, 3.456], ["Hf", 3.182, 4.834, 3.713], ["N", 1.336, 8.287, 3.945], ["Hf", 0.406, 3.317, 4.201], ["N", 4.098, 6.774, 4.438], ["Hf", 3.176, 1.812, 4.689], ["N", 1.332, 5.247, 4.946], ["Hf", 0.421, 0.272, 5.197], ["N", 4.112, 3.721, 5.456], ["Hf", 2.247, 7.176, 5.695], ["N", 1.333, 2.207, 5.94], ["Hf", -0.523, 5.66, 6.165], ["N", 4.108, 0.68, 6.432], ["Hf", 2.263, 4.124, 6.682], ["N", 0.392, 7.582, 6.941], ["Hf", 5.033, 2.606, 7.184], ["N", 3.156, 6.056, 7.437], ["Hf", 2.255, 1.088, 7.664], ["N", 0.407, 4.533, 7.928], ["Hf", 4.087, 7.963, 8.211], ["N", 3.196, 2.998, 8.414], ["Hf", 1.297, 6.461, 8.66], ["N", 0.423, 1.471, 8.946], ["Hf", 4.047, 4.952, 9.207], ["N", 2.273, 8.367, 9.409], ["Hf", 1.409, 3.371, 9.717], ["N", -0.549, 6.84, 9.935], ["Hf", 4.112, 1.948, 10.197], ["N", 2.207, 5.381, 10.335], ["Hf", 1.295, 0.326, 10.661], ["N", 5.112, 3.785, 10.773], ["N", 2.258, 2.185, 11.369], ["Hf", 3.241, 7.142, 11.373], ["Hf", 0.337, 5.548, 11.584], ["N", 5.059, 0.801, 11.719], ["Hf", 0.617, 2.494, 12.971], ["N", 1.394, 4.561, 13.048], ["Hf", 3.402, 1.249, 13.059], ["N", 4.315, 6.162, 13.108], ["Hf", 3.252, 4.35, 13.914], ["N", 5.171, 0.987, 14.381], ["Hf", 0.477, 5.804, 14.53], ["N", 2.358, 2.428, 14.706], ["Hf", 3.363, 7.397, 14.886], ["N", -0.421, 3.995, 15.299], ["Hf", 1.427, 0.538, 15.443], ["N", 2.4, 5.455, 15.643], ["Hf", 4.236, 2.069, 15.957], ["N", -0.407, 7.028, 16.201], ["Hf", 1.457, 3.553, 16.429], ["N", 3.315, 0.134, 16.714], ["Hf", 4.181, 5.136, 16.955], ["N", 0.533, 1.645, 17.195], ["Hf", 1.44, 6.613, 17.418], ["N", 3.291, 3.17, 17.7], ["Hf", 4.228, 8.123, 17.907], ["N", 0.516, 4.69, 18.194], ["Hf", 2.365, 1.238, 18.454], ["N", 3.27, 6.218, 18.7], ["Hf", 5.129, 2.773, 18.947], ["N", 0.525, 7.728, 19.177], ["Hf", 2.374, 4.281, 19.457], ["N", 4.223, 0.834, 19.682], ["Hf", -0.401, 5.821, 19.942], ["N", 1.454, 2.355, 20.166], ["Hf", 2.369, 7.326, 20.426], ["N", 4.218, 3.884, 20.678], ["Hf", 0.525, 0.441, 20.932], ["N", 1.442, 5.407, 21.181], ["Hf", 3.29, 1.957, 21.44], ["N", 4.214, 6.926, 21.675], ["Hf", 0.521, 3.464, 21.894]], "upper_crystal": {"fills_the_heights_above_A": 22.043, "vectors_A": [[-5.5424, 0.0, 0.0], [0.9237, -8.4156, 0.0], [-2.7712, 1.5209, 0.4967]], "atoms_A": [["Hf", 0.518, 8.949, 15.461], ["N", 0.518, 7.732, 19.186]]}}, "notes_on_the_results": {"doubts": ["In the transmission's longer slab r²SCAN leaves a force of 0.12 eV/Å on a relaxed atom."]}, "run_times": ["r²SCAN relaxation between two leads, in our DFT code (128 atoms): 454 s on 32 vCPUs (AMD EPYC 9755).", "r²SCAN transmission in our DFT code, in which at least one calculation stopped for want of memory: 191 s on 32 vCPUs (AMD EPYC 9755).", "r²SCAN transmission in our DFT code (192 atoms): 181 s on one H100.", "PBEsol transmission in our DFT code, in which at least one calculation stopped for want of memory: 1,611 s on 32 vCPUs (Intel Xeon).", "PBEsol transmission in our DFT code (192 atoms): 160 s on one H100.", "LAK transmission in our DFT code, in which at least one calculation stopped for want of memory: 183 s on 32 vCPUs (AMD EPYC 9755).", "LAK transmission in our DFT code (192 atoms): 220 s on one H100.", "transmission in our DFT code, with no result as it ran out of memory, 2 runs: 44 to 52 s each on one H100.", "PBEsol+SOC transmission in our DFT code, in which at least one calculation stopped for want of memory, 2 runs: 3 to 5 s each on 32 vCPUs (AMD EPYC, Intel Xeon)."]}